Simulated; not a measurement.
{"film": "Mo", "face": "Mo(110)", "precursor": "MoF6", "co_reactants": ["(CH3)2NNH2"], "about": "A calculated cycle of thermal atomic layer deposition (ALD), in growth on one face of the film itself, so it says nothing of nucleation on another material. Its values are calculated, and use a measurement only where they say so. The precursor and the process may never have been tried, and volatility wasn't calculated. * marks an adsorbed species, (g) a gas and (s) a solid. Formulas show which atoms are joined, and no multiple bonds.", "caveat": "In rev-vdW-DF2's tests of this slab with Cl, CO and an adatom, a finer k-mesh than the energies' moved an energy of adsorption by up to 0.03 eV (1.5%), a wider cell (where the site was the same) by 0.02 eV (0.8%), and more held layers by 0.02 eV (0.9%), where the percentages are of those energies' mean size.", "series": ["Thermal ALD on Mo(110) with (CH3)2NNH2, in which the metal's precursor changes", "Thermal ALD on Mo(110) from MoF6, in which the co-reactant changes", "Thermal ALD from MoF6 and (CH3)2NNH2, in which the film or its face changes"], "conditions": "MoF6 at 10 Pa for 2 s, then (CH3)2NNH2 at 100 Pa for 10 s, each followed by 5 s in vacuum.", "method": {"slab": "The slab was cut from the crystal at rev-vdW-DF2's lattice (a = 3.149 Å), and is 6.7 Å thick, with its lowest 50% of atoms held.", "dft": "Plane-wave PAW DFT in our DFT code. Each adsorbed fragment and each step was calculated alone on a slab about 11 to 14 Å wide. Learned potentials proposed poses and paths, and rev-vdW-DF2 gave the structures and the adsorbates' harmonic vibrations. r²SCAN+rVV10, optB88-vdW and RPBE are single points on those. optB88-vdW is close kin to rev-vdW-DF2, so their agreement shows little. RPBE has no dispersion, and can leave a molecule unbound on those structures, which acts as a false barrier to its landing, so its kinetics means little for bulky precursors.", "network": "The steps were listed by rule: the loss of each ligand, the scissions of small fragments, chosen transfers of H and of ligands, and the ways to volatile products. A step outside that list may be faster. A metal complex or silane that any of our cycles doses is taken only in the pose in which it lands, even where a step makes it on the face. Some have a form that is lower by 0.2 to about 2 eV, so such a step can be far too slow. A larger ligand breaks down only by the one or two routes that a rough search with the learned potential PET-MAD found easiest, and takes H in one order. That choice matters: for one Ru precursor, adding other cycles' carbon fragments cut the growth 7 to 600 times, and the precursor's own deposition thousands of times.", "rates": "Harmonic transition-state theory, on the adsorbates' own modes less a saddle's lowest, with those under 50 cm⁻¹ raised to that, and ideal gases with their full entropy. There's no tunnelling, and equivalent paths count once. Diffusion and a molecule's landing in its adsorbed state are assumed to have no barrier. An atom joins or leaves a solid, with no barrier, as a bare adatom. On a flat face a lone one usually lies well above the solid, so the last ligand may leave more easily at a real step or island. A metal atom can also do so with one of the face's O, as at a kink, and in a further run with one halogen. Either can give etching, which may or may not be real. Where DFT's layers of a compound film's own elements, or of Al or Zn, gather into islands, atoms also pass straight between those and the solids, which can speed etching as well as growth, though a step's values are a lone adatom's. Other atoms first have to leave theirs.", "simulation": "Our own mean-field rate equations, with 15 sites a nm² and nothing fitted to measurements, ran from the clean face for up to 100 cycles. Residues can go on building up for thousands, so even a growth that isn't marked as still changing may later fall, or stop. By-products never return, one with a metal, Si or B but no C or H leaves no faster than its vapour pressure in that functional allows (where it isn't also a reactant, and the calculated solids and 100 Pa of O2 can make it up; RPBE's is often many powers of ten above the others', and can give false etching), and the face keeps its structure. In a cycle, residues stay on top and block the face, and a solid that their chemical potentials favour is only noted. The precursor was also run by itself, on the steps that all its cycles on this face share, and once more with its metal's carbides, nitrides, oxides and phosphides free to grow and one atomic layer of the film within reach. Any carbon of its own can also become graphite, with no barrier, in a third such run, and in no other. In those three its own O, and its N except on a nitride, are crowded as its other fragments are. No other solid has a surface of its own, so the model can miss the growth of an oxide that ends a real window. The cycles ended sooner only where they repeated exactly, or were very slow to integrate. Any others are marked as still changing if their deposit varied by over 5% plus 0.005 atoms a nm² in the last 30, unless they swing. A swing's mean can depend on the time steps. Bare foreign adatoms that are under 1e-20 a site name no solid, unless the face also holds islands of them, or bare carbon chains.", "crowding": "A fragment's binding weakens as in DFT's layers of it, or of one with the same two or more atoms other than H, and steeply beyond the densest, which a small cell can make too sharp for a large ligand. Any other, and NH3, is raised by the layer's spreading pressure times its van der Waals footprint, and if it's volatile by at most its binding. Any attraction in DFT's layers is left out, unless single atoms gather into islands. A gas with a calculated vapour pressure counts as volatile above 1e-4 Pa, a sharp switch that can itself start or stop the growth. Only this cycle's own layers lend their curves, so another cycle on this face may crowd the same fragment differently. A molecule that may lie on top of the layer takes almost no room, so one that evaporates slowly can pile up past a layer. A metal complex's saddle is raised as its reactants are, and any other by the mean of its two sides. There are no hydrogen bonds between unlike species, so NH3 and H2O are hindered too much. In 5678 of our rev-vdW-DF2 calculations of a fragment or a saddle in a layer of another, made after this rule was chosen, the mean rise was 0.52 eV, and 0.80 eV by this rule, whose mean error was 0.50 eV (77% of the rises' mean size). 40% of those layers were of O, CO, Cl or F, and 75% on pure metals. A full layer can jam, since a step's products need their whole size in it, which can give a false lack of growth. Growth can be very sensitive to those sizes: making one residue 7% smaller cut one cycle's a hundredfold, and giving fragments that differ only in H their own sizes, in place of one, moved some onsets by over 200 K, in several functionals alike. The model also assumes that H crowds only H, that bare metal atoms crowd only each other, that a co-reactant's own O, N, halogen, Si, B, Al or Zn species crowd only each other (but for O beside a halide or oxide precursor), and that all the rest crowd each other. In DFT's layers those groups do crowd each other. The assumption stands in for a real layer's defects and for reactions on top of it, so the groups' amounts can add up to more than a real face holds. One further run has a single group. Where a layer was calculated in two cells, and its lone fragment binds more strongly in the wider one than in the narrower, that gain is left out, as is any smaller repulsion."}, "checks_against_measurements": ["This model missed our pass mark against published processes (70% of each outcome right, and temperatures within 50 K, better than guessing their median and 75% in order). So did an earlier version, whose cases guided its changes. It ran at its own doses, on flat faces, and is fitted to no case, but wasn't built blind to any. Growth counted, self-limited or not, at any temperature that the paper tried, unless one foreign solid stayed favoured. The figures are rev-vdW-DF2's. Its new cases are too few for a pass. Of 6 processes that grew the metal, it grew it in 3, but all of those are just old cases with one more dose. In 6 that grew an oxide or a nitride, it grew no metal, but nothing else either. For 7 precursors, its temperatures of decomposition were a mean 219 K from the published ones (42% of the absolute temperature; +162 K with its sign), or 120 K (23%; +40 K) if their carbon can become graphite, against 85 K for guessing their median. Many of the published ones are only upper bounds, and one is disputed. On the old cases, which are no test of the changes, it grew the metal in 19 of the 24 that did (RPBE in 4, and rev-vdW-DF2 in 2 if every adsorbate crowds every other), and wrongly in 3 of the 11 that didn't. It was off by 78 K (16%; +58 K) in 18 lowest reported temperatures of growth, against 47 K for guessing, and by 267 K (50%; +255 K) in 8 of decomposition, or 126 K (24%; +37 K) with graphite, against 86 K. Temperatures outside 50 to 650 °C count as those ends, and without graphite 9 of the 15 precursors didn't decompose below 650 °C. Most of the processes that grew the metal burn the ligands of Ru, Rh or Ir, and none confirms the model's growth from a chloride, or of a silicide or an aluminide.", "Against the tabulated enthalpies of 26 whole reactions of 12 precursors (halides, carbonyls and RuO₄), for each molecule of precursor, the mean absolute error was 1.57 eV (47% of the mean size) in rev-vdW-DF2, 1.59 (47%) in r²SCAN+rVV10, 1.94 (57%) in optB88-vdW and 1.76 (52%) in RPBE. Every one was too far uphill in every method, so the methods' spread doesn't show this error. VASP repeated three of them in all but RPBE, and was a further 0.05 to 0.36 eV uphill (2% to 13% of the error). In rev-vdW-DF2, 93 differences between them of over 0.3 eV (5.1 on average) were 15% off, and 95% had the right sign. So rev-vdW-DF2 missed our pass mark (0.5 eV and 15%). For 3 that burn two precursors' ligands, the mean absolute error was 5.53 eV (8.9% of the mean size) in rev-vdW-DF2, 4.46 (7.1%) in r²SCAN+rVV10, 5.67 (9.1%) in optB88-vdW and 4.88 (7.8%) in RPBE. So rev-vdW-DF2 missed our pass mark (the same).", "Against 15 barriers of small molecules on Ru, Rh, Ir and NiAl, derived from measurements (three are those of functionals that match molecular beams, one of them RPBE), the mean absolute error was 0.41 eV (46% of the mean size) in rev-vdW-DF2, 0.50 (55%) in r²SCAN+rVV10, 0.35 (39%) in optB88-vdW and 0.16 (18%) in RPBE. On average rev-vdW-DF2 put the 7 from the gas 0.56 eV (77%) too low, the 5 splittings on the surface 0.29 eV (31%) too low and the 3 recombinations 0.28 eV (22%) too high. In rev-vdW-DF2, 29 differences between them of over 0.2 eV (0.87 on average) were 58% off, and 86% had the right sign. So rev-vdW-DF2 missed our pass mark (0.2 eV and 25%, with differences under 50% off and 85% right in sign). RPBE met it. Trends between faces are barely tested. No measured case had a halogen, a precursor or a large ligand, or was on Mo or a silicide.", "Against 9 binding energies of H, O and small molecules on Ru, Rh and Ir, derived from measurements, the mean absolute error was 0.33 eV (29% of the mean size) in rev-vdW-DF2, 0.49 (43%) in r²SCAN+rVV10, 0.33 (29%) in optB88-vdW and 0.29 (25%) in RPBE. In rev-vdW-DF2, all of them were too strong. RPBE's error is mostly that of NH₃ and two alkanes, which it binds too weakly or not at all. In rev-vdW-DF2, 7 differences between them of over 0.2 eV (0.61 on average) were 25% off, and 100% had the right sign. So rev-vdW-DF2 missed our pass mark (0.2 eV and 25%, with differences under 50% off and 85% right in sign). Trends between faces are barely tested. No measured case had a halogen, a precursor or a large ligand, or was on Mo or a compound."], "this_network": {"fragments": 56, "steps": {"with a saddle": 89, "with an estimated top": 3, "dropped, since a fragment of theirs falls apart by itself": 1, "left out for want of a value": 1}, "layers": 12, "left_out": ["MoF6* + H* → MoF5* + HF*"]}, "how_steps_are_given": "Each functional's list is the reaction energy and the barrier (electronic, in eV), and log10 of the rate constant per second at 200, 300 and 400 °C. All are for the bare face, and count from reactants that lie apart, so crowding changes them. A rate is the constant times each reactant's coverage, and a landing's is for one site at its dose's pressure. The bonds and the prefactor are rev-vdW-DF2's, and the prefactor goes with the electronic barrier at 300 °C. The lists of fastest steps rank only scissions, chosen transfers and desorption, and not additions or most other reverse steps, which may be faster.", "cycle": {"simulation": "rev-vdW-DF2's at 400 °C", "outcome": "no growth of Mo, with solid MoF3 favoured", "route": "A closed route for one unit of film, which doesn't run at any useful rate. It's pieced together from the commonest steps in any of that simulation's cycles, with a preference for taking up a co-reactant and for ordinary by-products.", "net": {"reaction": "MoF6(g) + (CH3)2NNH2(g) → Mo(s) + 2 HCN(g) + 6 HF(g)", "electronic energy, and free energy at 200, 300 and 400 °C with each gas at 1 bar, in eV": {"rev-vdW-DF2": [4.47, -0.14, -1.01, -1.89], "r²SCAN+rVV10": [4.96, 0.36, -0.51, -1.39], "optB88-vdW": [4.69, 0.09, -0.78, -1.66], "RPBE": [3.63, -0.97, -1.85, -2.73]}, "agreement": "The functionals agree on the sign at 300 °C, where they differ by up to 1.34 eV, or 129% of its mean size.", "by_other_methods": {"about": "Enthalpy at 298 K, partly from measurement. The gases and the solid's free atoms are in each method, in Gaussians, with rev-vdW-DF2's vibrations. The atoms condense by their elements' measured enthalpies of sublimation (CRC Handbook, 2000), and a compound forms from its elements in rev-vdW-DF2. It has no spin–orbit coupling, whose lowering of a heavy atom would put deposition further downhill. No rate or simulation uses it. Against the tabulated enthalpies of 12 reductions of gaseous halides and oxides by H₂, the mean absolute error was 0.46 eV (20% of the mean size) in ωB97M-V, 0.55 (23%) in ωB97M(2) and 0.35 (15%) in CCSD(T). So ωB97M-V missed our pass mark (0.5 eV and 15%). On the 26 reactions by which the slabs' methods were checked, the mean absolute error was 0.72 eV (21% of the mean size) in ωB97M-V, 0.85 (25%) in ωB97M(2) and 0.32 (9.4%) in CCSD(T). On the 3 that burn ligands, the mean absolute error was 1.68 eV (2.7% of the mean size) in ωB97M-V, 1.68 (2.7%) in ωB97M(2) and 0.32 (2.1%) in CCSD(T) (on the 1 that gave a value). No scored case had Rh or Ir.", "enthalpy_at_25_°C_eV": {"CCSD(T)": 0.81, "ωB97M-V": 1.6, "ωB97M(2)": 1.8}}}, "doses": [{"dose": "MoF6", "sum": "MoF6(g) → Mo(s) + 6 F*", "steps": [{"step": "MoF6(g) → MoF6*", "rev-vdW-DF2": [-2.59, 0.0, 3.7, 3.7, 3.7], "r²SCAN+rVV10": [-3.37, 0.0, 3.7, 3.7, 3.7], "optB88-vdW": [-2.81, 0.0, 3.7, 3.7, 3.7], "RPBE": [-1.46, 0.0, 3.7, 3.7, 3.7]}, {"step": "MoF6* → MoF5* + F*", "rev-vdW-DF2": [-1.88, 6.2, 7.4, 8.3], "r²SCAN+rVV10": [-1.93, 0.56, 7.2, 8.2, 9.0], "optB88-vdW": [-1.82, 0.61, 6.7, 7.8, 8.6], "RPBE": [-1.62, 0.3, 10.0, 10.5, 10.9], "bonds_at_the_saddle": "Mo–F 3.35 Å", "log10_prefactor": 13.1}, {"step": "MoF5* → MoF4* + F*, with no saddle by assumption", "note": "Many starts of MoF5* fell apart as they relaxed on the learned potential PET-MAD, so the simulation lets it split and rejoin with no saddle, beside any path that has one. DFT didn't test that.", "reaction_energy_eV": {"rev-vdW-DF2": -0.63, "r²SCAN+rVV10": -0.6, "optB88-vdW": -0.64, "RPBE": -0.44}}, {"step": "MoF4* → MoF3* + F*", "rev-vdW-DF2": [-0.1, 0.51, 7.5, 8.5, 9.1], "r²SCAN+rVV10": [-0.07, 0.53, 7.3, 8.3, 9.0], "optB88-vdW": [-0.1, 0.49, 7.7, 8.6, 9.3], "RPBE": [-0.23, 0.56, 7.0, 8.0, 8.7], "bonds_at_the_saddle": "Mo–F 2.97 Å", "log10_prefactor": 12.9}, {"step": "MoF3* → MoF2* + F*", "rev-vdW-DF2": [-0.44, 0.35, 9.0, 9.7, 10.1], "r²SCAN+rVV10": [-0.51, 0.34, 9.2, 9.8, 10.2], "optB88-vdW": [-0.47, 0.33, 9.2, 9.8, 10.3], "RPBE": [-0.25, 0.53, 7.1, 8.1, 8.8], "bonds_at_the_saddle": "Mo–F 2.26 Å", "log10_prefactor": 12.8}, {"step": "MoF2* → MoF* + F*", "rev-vdW-DF2": [0.3, 0.93, 4.0, 5.7, 6.9], "r²SCAN+rVV10": [0.25, 0.94, 3.9, 5.6, 6.8], "optB88-vdW": [0.3, 0.93, 4.0, 5.7, 7.0], "RPBE": [0.15, 0.79, 5.5, 6.9, 8.0], "bonds_at_the_saddle": "Mo–F 2.29 Å", "log10_prefactor": 13.9}, {"step": "MoF* → Mo* + F*", "rev-vdW-DF2": [0.16, 0.58, 6.5, 7.6, 8.3], "r²SCAN+rVV10": [0.12, 0.62, 6.1, 7.2, 8.0], "optB88-vdW": [0.13, 0.55, 6.8, 7.8, 8.5], "RPBE": [0.41, 0.72, 5.0, 6.3, 7.3], "bonds_at_the_saddle": "Mo–F 2.80 Å", "log10_prefactor": 12.7}, {"step": "Mo* → Mo(s)", "reaction_energy_eV": {"rev-vdW-DF2": -1.12, "r²SCAN+rVV10": -1.18, "optB88-vdW": -1.03, "RPBE": -0.99}}]}, {"dose": "(CH3)2NNH2", "sum": "(CH3)2NNH2(g) + 6 F* → 2 HCN(g) + 6 HF(g)", "steps": [{"step": "(CH3)2NNH2(g) → (CH3)2NNH2*", "rev-vdW-DF2": [-1.78, 0.0, 5.0, 5.0, 4.9], "r²SCAN+rVV10": [-1.97, 0.0, 5.0, 5.0, 4.9], "optB88-vdW": [-1.8, 0.0, 5.0, 5.0, 4.9], "RPBE": [-0.61, 0.0, 5.0, 4.8, 4.2]}, {"step": "(CH3)2NNH2* → N(CH3)2* + NH2*", "rev-vdW-DF2": [-2.32, 0.34, 10.8, 11.3, 11.7], "r²SCAN+rVV10": [-2.42, 0.45, 9.6, 10.3, 10.8], "optB88-vdW": [-2.35, 0.29, 11.3, 11.7, 12.0], "RPBE": [-2.22, 0.32, 10.9, 11.4, 11.8], "bonds_at_the_saddle": "N–N 1.84 Å", "log10_prefactor": 14.3}, {"step": "N(CH3)2* → CH3NCH2* + H*", "rev-vdW-DF2": [-0.8, 0.67, 7.1, 8.1, 8.8], "r²SCAN+rVV10": [-0.91, 7.3, 8.3, 8.9], "optB88-vdW": [-0.7, 0.78, 5.9, 7.1, 8.0], "RPBE": [-0.68, 0.76, 6.1, 7.3, 8.1], "bonds_at_the_saddle": "C–H 1.40 Å", "log10_prefactor": 14.0}, {"step": "CH3NCH2* → CH3NCH* + H*", "rev-vdW-DF2": [0.35, 10.7, 11.2, 11.5], "r²SCAN+rVV10": [-0.75, 0.35, 10.7, 11.2, 11.5], "optB88-vdW": [-0.62, 0.38, 10.4, 10.9, 11.3], "RPBE": [-0.59, 0.38, 10.4, 10.9, 11.3], "bonds_at_the_saddle": "C–H 1.55 Å", "log10_prefactor": 14.3}, {"step": "CH3NCH* → CH3N* + CH*", "rev-vdW-DF2": [-1.0, 0.79, 5.2, 6.6, 7.6], "r²SCAN+rVV10": [-1.09, 0.85, 4.6, 6.1, 7.2], "optB88-vdW": [-1.04, 0.75, 5.6, 7.0, 7.9], "RPBE": [-1.05, 0.79, 5.2, 6.6, 7.6], "bonds_at_the_saddle": "C–N 1.96 Å", "log10_prefactor": 13.5}, {"step": "CH3N* → CH2N* + H*", "rev-vdW-DF2": [-0.17, 0.48, 8.4, 9.0, 9.5], "r²SCAN+rVV10": [-0.22, 0.47, 8.4, 9.0, 9.5], "optB88-vdW": [-0.12, 0.54, 7.6, 8.4, 9.0], "RPBE": [-0.05, 0.58, 7.2, 8.1, 8.7], "bonds_at_the_saddle": "C–H 1.56 Å", "log10_prefactor": 13.2}, {"step": "CH2N* → HCN* + H*", "rev-vdW-DF2": [-0.71, 0.38, 10.4, 10.9, 11.2], "r²SCAN+rVV10": [-0.86, 0.31, 11.2, 11.5, 11.8], "optB88-vdW": [-0.62, 0.48, 9.3, 10.0, 10.5], "RPBE": [-0.59, 0.49, 9.3, 9.9, 10.4], "bonds_at_the_saddle": "C–H 1.35 Å", "log10_prefactor": 14.2}, {"step": "NH2* → NH* + H*", "rev-vdW-DF2": [-0.92, 0.52, 9.3, 10.0, 10.5], "r²SCAN+rVV10": [-1.03, 0.5, 9.5, 10.1, 10.6], "optB88-vdW": [-0.89, 0.59, 8.5, 9.3, 9.9], "RPBE": [-0.81, 0.62, 8.2, 9.1, 9.7], "bonds_at_the_saddle": "N–H 1.27 Å", "log10_prefactor": 14.5}, {"step": "NH* → H* + N*", "rev-vdW-DF2": [-0.2, 1.16, 2.6, 4.5, 5.9], "r²SCAN+rVV10": [-0.25, 1.21, 2.1, 4.1, 5.5], "optB88-vdW": [-0.2, 1.22, 2.0, 4.0, 5.4], "RPBE": [-0.2, 1.19, 2.4, 4.3, 5.7], "bonds_at_the_saddle": "N–H 1.30 Å", "log10_prefactor": 14.8}, {"step": "CH* + N* → HCN*", "rev-vdW-DF2": [0.62, 1.64, -4.7, -1.6, 0.6], "r²SCAN+rVV10": [0.73, 1.78, -6.2, -2.9, -0.5], "optB88-vdW": [0.67, 1.66, -4.9, -1.8, 0.4], "RPBE": [0.67, 1.67, -5.0, -1.9, 0.3], "bonds_at_the_saddle": "C–N 1.87 Å", "log10_prefactor": 12.8}, {"step": "HCN* → HCN(g)", "times": "2", "rev-vdW-DF2": [3.36, 3.36, -18.3, -12.1, -7.8], "r²SCAN+rVV10": [3.65, 3.65, -21.4, -14.7, -10.0], "optB88-vdW": [3.23, 3.23, -16.9, -11.0, -6.8], "RPBE": [2.58, 2.58, -9.9, -5.2, -1.9], "log10_prefactor": 17.4}, {"step": "F* + H* → HF*", "times": "6", "rev-vdW-DF2": [1.68, 1.78, -4.8, -1.6, 0.7], "r²SCAN+rVV10": [1.88, 1.99, -7.1, -3.4, -0.9], "optB88-vdW": [1.73, 1.84, -5.5, -2.2, 0.2], "RPBE": [1.46, 1.62, -3.2, -0.2, 1.9], "bonds_at_the_saddle": "F–H 1.16 Å", "log10_prefactor": 14.1}, {"step": "HF* → HF(g)", "times": "6", "rev-vdW-DF2": [0.32, 0.32, 10.9, 11.4, 11.7], "r²SCAN+rVV10": [0.41, 0.41, 9.9, 10.6, 11.0], "optB88-vdW": [0.32, 0.32, 10.8, 11.3, 11.6], "RPBE": [0.05, 0.05, 13.0, 13.1, 13.1], "log10_prefactor": 14.2}]}]}, "competing_reactions": {"fastest_steps_of_each_reactant_and_ligand": {"MoF6*": [{"step": "MoF6* → MoF5* + F*", "values": "as above"}, {"step": "MoF6* → MoF6(g)", "rev-vdW-DF2": [2.59, 2.59, -11.7, -7.1, -3.8], "r²SCAN+rVV10": [3.37, 3.37, -20.0, -13.9, -9.7], "optB88-vdW": [2.81, 2.81, -14.0, -8.9, -5.4], "RPBE": [1.46, 1.46, 0.3, 2.9, 4.6], "log10_prefactor": 15.7}], "(CH3)2NNH2*": [{"step": "(CH3)2NNH2* → N(CH3)2* + NH2*", "values": "as above"}, {"step": "(CH3)2NNH2* → CH3N(CH2)NH2* + H*", "rev-vdW-DF2": [-0.79, 0.5, 8.8, 9.4, 9.9], "r²SCAN+rVV10": [-0.89, 0.52, 8.5, 9.3, 9.8], "optB88-vdW": [-0.68, 0.58, 7.9, 8.7, 9.3], "RPBE": [-0.56, 0.63, 7.3, 8.2, 8.9], "bonds_at_the_saddle": "C–H 1.43 Å", "log10_prefactor": 13.8}, {"step": "(CH3)2NNH2* → (CH3)2NNH2(g)", "rev-vdW-DF2": [1.78, 1.78, -0.2, 3.0, 5.1], "r²SCAN+rVV10": [1.97, 1.97, -2.2, 1.3, 3.7], "optB88-vdW": [1.8, 1.8, -0.4, 2.7, 4.9], "RPBE": [0.61, 0.61, 12.3, 13.1, 13.1], "log10_prefactor": 18.6}]}, "the_precursor_alone": {"about": "One dose and purge of the precursor on the clean face at 400 °C, in rev-vdW-DF2's simulation.", "gases_given_off_less_taken_up_per_nm2": {"MoF6(g)": -2.5, "MoF5(g)": 0.13, "MoF4(g)": 0.0062}, "left_on_each_nm2": {"F*": 14}, "one_of_its_routes": "MoF6(g) → Mo(s) + 6 F*", "steps": [{"step": "MoF6(g) → MoF6*", "values": "as above"}, {"step": "MoF6* → MoF5* + F*", "values": "as above"}, {"step": "MoF5* → MoF4* + F*, with no saddle by assumption", "values": "as above"}, {"step": "MoF4* → MoF3* + F*", "values": "as above"}, {"step": "MoF3* → MoF2* + F*", "values": "as above"}, {"step": "MoF2* → MoF* + F*", "values": "as above"}, {"step": "MoF* → Mo* + F*", "values": "as above"}, {"step": "Mo* → Mo(s)", "values": "as above"}]}, "by_thermodynamics": {"about": "Each reactant's most favourable overall reaction by itself or with the film, whatever its rate, among the calculated solids and this network's gases, by rev-vdW-DF2's free energy at 300 °C.", "MoF6": "none", "(CH3)2NNH2": {"reaction": "8 Mo(s) + (CH3)2NNH2(g) → 2 Mo2C(s) + 2 Mo2N(s) + 4 H2(g)", "electronic energy, and free energy at 200, 300 and 400 °C with each gas at 1 bar, in eV": {"rev-vdW-DF2": [-3.04, -5.58, -5.91, -6.26], "r²SCAN+rVV10": [-2.55, -5.09, -5.43, -5.77], "optB88-vdW": [-3.06, -5.6, -5.93, -6.28], "RPBE": [-1.41, -3.95, -4.28, -4.63]}, "agreement": "The functionals agree on the sign at 300 °C, where they differ by up to 1.65 eV, or 31% of its mean size."}}, "decomposition_in_the_gas": {"method": "Single points in Gaussian bases in our DFT code, on PBE0-D3(BJ) structures, for the single steps that a search with the learned potential OrbMol-v2 found likeliest. Saddles have transition-state theory's rates, and bonds that break without one a ceiling, from rejoining at every collision. The rates are for 10 Pa of the vapour in 100 Pa of N2, and are forward ones alone, so less is lost where the products rejoin. Surfaces, chains and routes of several steps aren't counted, and can be far faster. Against 5 measured rates of silanes' and aluminium alkyls' eliminations at high pressure, the rates were off by a mean factor of 18.1 in ωB97M-V, 19.8 in PBE0-D3(BJ) and 86.0 in r²SCAN-D4. As free-energy barriers, in ωB97M-V, 8 differences between them of over 0.2 eV (0.68 on average) were 29% off, and 100% had the right sign. So ωB97M-V missed our pass mark (tenfold, with differences under 50% off and 85% right in sign). No transition metal's rate was checked, nor the slowing at low pressure. These rates aren't in the simulation.", "MoF6": {"fastest_at_400_°C": "MoF6 → MoF5 + F", "log10 of a ceiling on the calculated channels' forward rate per second at 200, 300 and 400 °C": {"ωB97M-V": [-19.4, -12.8, -8.2], "PBE0-D3(BJ)": [-20.0, -13.2, -8.6], "r²SCAN-D4": [-26.0, -18.2, -12.8], "ωB97M(2)": [-21.4, -14.5, -9.6], "CCSD(T)": [-19.9, -13.2, -8.6]}}, "(CH3)2NNH2": {"fastest_at_400_°C": "(CH3)2NNH2 → N(CH3)2 + NH2", "log10 of a ceiling on the calculated channels' forward rate per second at 200, 300 and 400 °C": {"ωB97M-V": [-9.6, -4.9, -1.7], "PBE0-D3(BJ)": [-8.5, -4.0, -1.1], "r²SCAN-D4": [-6.3, -2.5, 0.1], "ωB97M(2)": [-10.2, -5.3, -2.0], "CCSD(T)": [-9.4, -4.7, -1.6]}}}}, "simulated_growth": {"about": "Simulated every 25 °C. Growth is the metal's atoms a nm² in the last cycle, and counts from 0.15. It's unlimited, as in chemical vapour deposition, if it's over 30 or if a dose of the precursor by itself still deposits over a quarter as much after 200 to 1,900 s of it, on the shared steps, which lack any traps or routes that this cycle's add. That deposit may then still be changing, by tenfold or more. What one reactant deposits otherwise is named at about that share, and etching is a net loss of the metal. Such rates assume an endless supply of gas. Self-limited growth needn't be saturated, since the cycle may clear the residues that stop a reactant by itself. A window is where growth is self-limited, the metal's share of the deposit is within 9 at.% of the film's, the precursor doesn't go on depositing with its residues, and no foreign solid is named. One is named only if it's favoured at the end of every dose (in unlimited growth, of the precursor's), among the elements and the incomplete set of compounds, nearly all binary, that were calculated. The face also has to hold over one atom a nm² of each of its foreign elements, even if only in whole ligands, so a solid may be favoured within a window too. Of several, the one that gains most for each of its atoms is named, though another may be more stable. All four functionals put every checked deposition from a halide, a carbonyl or RuO4 too far uphill, by about half of its enthalpy's mean size, so a lack of growth, or etching, may be false even where they agree.", "rev-vdW-DF2": {"outcomes": {"50 to 150 °C": "no growth of Mo", "175 to 400 °C": "no growth of Mo, with solid MoF3 favoured", "425 to 650 °C": "no growth of Mo"}, "°C": [100, 150, 200, 250, 300, 350, 400], "Mo in a cycle": [0, 0, 0, 0, 0, 0, 0], "Mo from the precursor alone": [0, 0, 0, 0, 0, 0, 0], "at_400_°C_where_the_cycles_give_no_growth": {"left_on_each_nm2": {"F*": 14}}}, "r²SCAN+rVV10": {"outcomes": {"50 to 400 °C": "no growth of Mo, with solid MoF3 favoured", "425 to 650 °C": "no growth of Mo"}, "°C": [100, 150, 200, 250, 300, 350, 400], "Mo in a cycle": [0, 0, 0, 0, 0, 0, 0], "Mo from the precursor alone": [0, 0, 0, 0, 0, 0, 0], "at_400_°C_where_the_cycles_give_no_growth": {"left_on_each_nm2": {"F*": 18}}}, "optB88-vdW": {"outcomes": {"50 to 400 °C": "no growth of Mo, with solid MoF3 favoured", "425 to 650 °C": "no growth of Mo"}, "°C": [100, 150, 200, 250, 300, 350, 400], "Mo in a cycle": [0, 0, 0, 0, 0, 0, 0], "Mo from the precursor alone": [0, 0, 0, 0, 0, 0, 0], "at_400_°C_where_the_cycles_give_no_growth": {"left_on_each_nm2": {"F*": 14}}}, "RPBE": {"outcomes": {"50 to 400 °C": "no growth of Mo, with solid MoF3 favoured", "425 °C": "no growth of Mo", "450 to 500 °C": "no growth of Mo, with solid C favoured", "525 to 650 °C": "etching, with solid C favoured"}, "°C": [100, 150, 200, 250, 300, 350, 400], "Mo in a cycle": [0, 0, 0, 0, 0, 0, 0], "Mo from the precursor alone": [0, 0, 0, 0, 0, 0, 0], "still_changing_in_the_last_cycle": "500 to 650 °C", "at_400_°C_where_the_cycles_give_no_growth": {"left_on_each_nm2": {"F*": 14}}}, "rev-vdW-DF2, if every adsorbate crowds every other": {"50 to 125 °C": "no growth of Mo", "150 to 400 °C": "no growth of Mo, with solid MoF3 favoured", "425 to 650 °C": "no growth of Mo"}, "rev-vdW-DF2, if a metal atom can join or leave the film with one halogen, as at a kink": {"50 to 150 °C": "no growth of Mo", "175 to 400 °C": "no growth of Mo, with solid MoF3 favoured", "425 to 575 °C": "no growth of Mo", "600 to 650 °C": "no growth of Mo, with solid C favoured"}}, "one_simulated_cycle": {"about": "Cycle 100 of rev-vdW-DF2's simulation at 400 °C, on each nm². Only the largest amounts are given.", "doses": [{"dose": "MoF6", "gases_given_off_less_taken_up": {}, "left_after_its_purge": {"F*": 14}}, {"dose": "(CH3)2NNH2", "gases_given_off_less_taken_up": {}, "left_after_its_purge": {"F*": 14}}]}, "simulated_window_up_to_400_°C": {"rev-vdW-DF2": "none", "r²SCAN+rVV10": "none", "optB88-vdW": "none", "RPBE": "none", "agreement": "No functional has one.", "rev-vdW-DF2, if every adsorbate crowds every other": "none", "rev-vdW-DF2, if the steps whose tops weren't found have no barrier": "none", "rev-vdW-DF2, if a metal atom can join or leave the film with one halogen, as at a kink": "none"}}